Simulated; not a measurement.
{"formula": "KMgBi", "space_group": "P4/nmm", "property": "Seebeck coefficient against doping and temperature", "of": {"carriers": "holes"}, "method": {"name": "Boltzmann equation at a constant relaxation time, on r²SCAN's bands with spin–orbit coupling and without rVV10", "program": "The DFT code and BoltzTraP2 26.3.1", "known_error": "In our tests on 18 doped crystals with gaps under 1 eV in r²SCAN, it missed 76 measured coefficients by 24 μV/K in the median, and nine in ten by under 100. Our checks add no k-points between the lines that a note describes, so a value can occasionally be off by several times what they show, above all where many bands cross near an edge, as in a supercell."}, "notes": ["Each mass is that of one parabolic band with as many holes and the same conductivity or Seebeck coefficient. Those are of the holes alone, and count the undoped crystal's own among them.", "While one sign of carrier conducts, the coefficient depends on how the relaxation time changes with energy, and not on its length. The second set of values has scattering in proportion to the density of states, which in doped crystals missed measurements by more, nearly always falling short, and sometimes had the wrong sign.", "Doping only moves the Fermi level in the static crystal's bands, which is crude at 10²¹ per cm³. Phonon drag and polarons are left out, and whether the crystal can be so doped or so heated isn't calculated.", "The remaining notes are on the crystal's structure and ground state.", "The ground state's two gaps alone don't show whether spin–orbit coupling has inverted the bands.", "Without spin–orbit coupling, the gap in r²SCAN+rVV10 of a compound of Pb, Bi or Po can be far wider than the real one, as it is in PbTe and Bi₂Te₃.", "With spin–orbit coupling a gap in r²SCAN+rVV10 is usually too narrow, unless the bands are inverted, so it needn't be nearer the real one than the gap without."], "caution": "Some of these results are doubtful; see the notes after them.", "structure": {"origin_choice": 2, "cell": {"a": 4.871, "c": 8.343}, "sites": [["K", "2c", 0.25, 0.25, 0.3505], ["Mg", "2a", 0.75, 0.25, 0], ["Bi", "2c", 0.25, 0.25, 0.7933]], "relaxed_in": "r²SCAN+rVV10", "starting_structure": "a calculated one from the Materials Project"}, "values": {"net_doping_per_cm3": [1e+18, 1e+19, 1e+20, 1e+21], "seebeck_coefficient_microvolt_per_K": {"300 K": [450, 252, 71, 32], "600 K": [475, 322, 137, 60], "900 K": [-31, 346, 193, 85]}, "seebeck_coefficient_with_scattering_by_density_of_states_microvolt_per_K": {"300 K": [435, 236, 44, 9], "600 K": [null, 277, 88, 13], "900 K": [-294, null, 123, 22]}, "seebeck_coefficient_by_axis_microvolt_per_K": {"a": {"300 K": [450, 252, 71, 30], "600 K": [487, 321, 136, 58], "900 K": [47, 354, 192, 83]}, "c": {"300 K": [505, 304, 90, 82], "600 K": [null, 353, 178, 125], "900 K": [-373, null, 271, 149]}}, "conductivity_over_relaxation_time_1e18_per_ohm_m_s": {"300 K": [0.081, 0.8, 6.5, 27], "600 K": [0.068, 0.64, 5.4, 27], "900 K": [0.2, 0.53, 4.5, 26]}, "conductivity_over_relaxation_time_by_axis_1e18_per_ohm_m_s": {"a": {"300 K": [0.12, 1.2, 9.7, 39], "600 K": [0.1, 0.95, 8.1, 39], "900 K": [0.25, 0.78, 6.7, 38]}, "c": {"300 K": [0.0015, 0.015, 0.2, 2.1], "600 K": [null, 0.017, 0.17, 2.3], "900 K": [0.11, 0.034, 0.18, 2.5]}}, "undoped_seebeck_coefficient_microvolt_per_K": {"300 K": -460, "600 K": -244, "900 K": -180}, "undoped_seebeck_coefficient_with_scattering_by_density_of_states_microvolt_per_K": {"300 K": -793, "600 K": -396, "900 K": -265}, "undoped_seebeck_coefficient_by_axis_microvolt_per_K": {"a": {"300 K": null, "600 K": -176, "900 K": -127}, "c": {"300 K": null, "600 K": null, "900 K": -345}}, "undoped_conductivity_over_relaxation_time_1e18_per_ohm_m_s": {"300 K": null, "600 K": 0.032, "900 K": 0.25}, "undoped_conductivity_over_relaxation_time_by_axis_1e18_per_ohm_m_s": {"a": {"300 K": null, "600 K": 0.037, "900 K": 0.29}, "c": {"300 K": null, "600 K": null, "900 K": 0.18}}, "undoped_carriers_of_each_sign_per_cm3": {"300 K": 310000000000000.0, "600 K": 9.5e+16, "900 K": 8.8e+17}, "fermi_level_below_the_valence_band_top_eV": {"300 K": [-0.08, -0.02, 0.09, 0.35], "600 K": [-0.21, -0.09, 0.06, 0.34], "900 K": [-0.33, -0.18, 0.01, 0.33]}, "conductivity_mass_in_electron_masses": {"300 K": [0.35, 0.35, 0.43, 1.1], "600 K": [0.43, 0.44, 0.52, 1.1], "900 K": [0.55, 0.56, 0.63, 1.1]}, "seebeck_mass_in_electron_masses": {"300 K": [0.71, 0.69, 0.53, 1.1], "600 K": [0.61, 0.61, 0.58, 1.0], "900 K": [0.64, 0.64, 0.65, 1.0]}, "highest_power_factor_over_relaxation_time_1e10_W_per_m_K2_s": {"300 K": 5.9, "600 K": 11, "900 K": 19}, "doping_at_that_power_factor_per_cm3": {"300 K": 3e+19, "600 K": 6e+19, "900 K": 1e+21}, "seebeck_coefficient_at_that_power_factor_microvolt_per_K": {"300 K": 174, "600 K": 173, "900 K": 85}, "with_a_coefficient_of_at_least_100_microvolt_per_K": {"highest_power_factor_over_relaxation_time_1e10_W_per_m_K2_s": {"900 K": 18}, "doping_at_that_power_factor_per_cm3": {"900 K": 6e+20}, "seebeck_coefficient_at_that_power_factor_microvolt_per_K": {"900 K": 100}}, "gap_of_these_bands_eV": 0.49}, "ground_state": {"method": "r²SCAN+rVV10", "program": "dft", "energy_above_hull_meV_per_atom": 0, "magnetic_order": "none"}, "notes_on_the_results": {"notes": ["The undoped crystal's own electrons and holes change the coefficient by 10 μV/K or more up to 10¹⁸ per cm³ at 600 K and up to 10¹⁹ at 900 K, and the second set's often at heavier doping and lower temperature too. Those values, of which some even have their sign reversed, hang on the gap, and on giving electrons and holes the same relaxation time. r²SCAN usually makes a gap too narrow. HSE06 gives these bands a gap of 0.46 eV.", "The bands have a gap of 0.49 eV, against a gap of 1.03 eV without spin–orbit coupling.", "Within 0.3 eV of their top, the valence bands have maxima at Z (one valley). Valleys with a barrier of under 15 meV between them count as one. Where two bands cross, the interpolation can make the crossing look like a valley.", "The sums count the calculated bands' states within 1.2 eV of the band edges, with BoltzTraP2's limit on the Fermi function's argument (fd._FD_XMAX) set to 60. For the second set, our script finds the mean squared velocity at each energy in bins of 0.005 meV, on up to eight randomly shifted k-meshes.", "BoltzTraP2 interpolated the bands from 216 k-points that symmetry leaves distinct, and misses further points near the edges by about 1 meV. The crystal's lattice planes lie up to 8.3 Å apart, so each k-point near a band edge was put on a line of 12 across the zone, at right angles to those planes. As a check, the sums were repeated with lines of half as many, and with a Fourier series that is smoother from one line to the next, each time with other random shifts. That changes the given tables of Seebeck coefficients and conductivities by 4% or less, with a coefficient's size taken as at least 86 μV/K and at most 500. Any that it changes by over 5%, or doesn't give, is null, as is an axis's coefficient wherever its conductivity is. So is any mass or power factor that rests on one, or itself changes by over 10%, or whose best doping isn't settled.", "The undoped values hang on the gap, and the coefficient above all on the assumption that electrons and holes have the same relaxation time. At 300 and 600 K they hold only for a perfect crystal, since a real one's defects can outnumber so few carriers.", "The values without an axis are for grains of all orientations side by side. It can conduct under 5% as well along c as it does at best, so the coefficient there is of little use, and a few carriers of the other sign can set it.", "The highest power factor is sought among the dopings of 10¹⁷ to 10²¹ per cm³ that give the coefficient the carriers' own sign, and leave the Fermi level within 0.5 eV of the gap. At 900 K it is still rising at one of those limits. At 900 K its coefficient is under 100 μV/K in size, so the carriers' own conduction of heat would leave a poor thermoelectric."]}, "run_times": {"this_property": ["r²SCAN single point, 2 runs (6 atoms): 6 s (75 k-points) and 6 s (192 k-points) on 4 vCPUs (AMD EPYC).", "r²SCAN single point with band energies, 3 runs (6 atoms, 75 k-points): from 5 s (bands at 12 k-points) to 10 s (bands at 59 k-points) on 4 vCPUs (AMD EPYC), summing to 21 s.", "r²SCAN+SOC single point with band energies, 3 runs (6 atoms, 75 k-points): from 7 s (bands at 35 k-points) to 9 s (bands at 59 k-points) on 16 vCPUs (AMD EPYC), summing to 25 s.", "r²SCAN+SOC single point with band energies (6 atoms, 75 k-points, bands at 19 k-points): 17 s on 4 vCPUs (AMD EPYC).", "r²SCAN+SOC single point with band energies (6 atoms, 75 k-points, bands at 107 k-points): 74 s on 4 vCPUs (Intel Xeon).", "BoltzTraP2, band interpolation and Boltzmann transport, 3 runs (6 atoms, 5 bands): from 10 s to 18 s (both of those: 216 irreducible k-points) on 4 vCPUs (AMD EPYC), summing to 40 s.", "BoltzTraP2, band interpolation and search for valleys (6 atoms, 5 bands, 115 irreducible k-points): 4 s on 4 vCPUs (Intel Xeon).", "Together these used 18 vCPU-minutes."]}}